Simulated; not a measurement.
{"formula": "HfAgGa2", "space_group": "P4/mmm", "property": "electric field gradients and quadrupole couplings", "method": {"name": "r²SCAN", "program": "dft", "known_error": "In our tests on 74 crystals, 83 quadrupole couplings of various elements lay typically 10% from the measured ones, and within 25% four times in five, though small ones can be far off."}, "notes": ["The gradients are for atoms at rest. Vzz is the tensor's principal value of largest size. A coupling is the size of eQVzz/h, for the isotope's tabulated quadrupole moment Q (Stone, IAEA, INDC(NDS)-0833, 2021).", "Spin–orbit coupling is left out, which can move the gradients at and beside Hf. In our tests it moved some heavy elements' by next to nothing, and Bi's in Bi₂Se₃ by over half."], "caution": "Some of these results are doubtful; see the notes after them.", "structure": {"cell": {"a": 4.176, "c": 3.935}, "sites": [["Hf", "1a", 0, 0, 0], ["Ag", "1c", 0.5, 0.5, 0], ["Ga", "2e", 0, 0.5, 0.5]], "relaxed_in": "r²SCAN", "starting_structure": "a calculated one from the Materials Project"}, "values": {"sites": {"Hf": {"Vzz_1e21_V_per_m2": -0.25, "asymmetry": 0.0, "isotope": "177Hf", "quadrupole_coupling_size_MHz": 20.7, "highest_NQR_line_MHz": 4.44}, "Ag": {"Vzz_1e21_V_per_m2": 5.6, "asymmetry": 0.0}, "Ga": {"Vzz_1e21_V_per_m2": 9.5, "asymmetry": 0.39, "Vzz_axis": "at right angles to c", "isotope": "69Ga", "quadrupole_coupling_size_MHz": 39.3, "highest_NQR_line_MHz": 20.1}}}, "ground_state": {"method": "r²SCAN", "program": "dft", "energy_above_hull_meV_per_atom": 68, "magnetic_order": "none"}, "notes_on_the_results": {"notes": ["By Löwdin's projections, Ga's p orbital along the axis of Vzz holds 0.64 electrons, and the two across it 0.85 each on average. These counts move charge from anions to cations, so they compare only between sites with like neighbours, and to about 0.03 electron. In our tests such counts followed large changes of a gradient, but not always those of about 10%.", "At Hf and Ag, a coarser mesh of k-points may change the gradient by up to a quarter, or by 0.04 × 10²¹ V/m² where it is small."]}, "run_times": {"this_property": ["r²SCAN single point with electric field gradients (4 atoms, 14,440 k-points): 17 s on 16 vCPUs (AMD EPYC).", "r²SCAN single point with electric field gradients (4 atoms, 5,488 k-points): 31 s on 4 vCPUs (AMD EPYC).", "r²SCAN single point (4 atoms, 2,904 k-points): 25 s on 4 vCPUs (AMD EPYC).", "Together these used 8.3 vCPU-minutes."]}}